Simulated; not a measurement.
{"formula": "BaTe2", "space_group": "C2/c", "property": "Bader charges", "method": {"name": "r²SCAN+rVV10, with Bader's analysis of the density", "program": "our DFT code", "known_error": "In our tests on over 100 crystals, our DFT code's and VASP's mean charges of an element differed by 0.01 e in the median, and by about 0.3 e at most, in perchlorates, where our DFT code's match a calculation with all the electrons."}, "notes": ["A Bader charge is not an oxidation state: in a salt it's usually smaller, and in an alloy it also counts how the atoms share the space.", "Our own script averages the atoms' charges, and gives any maximum of the density on a bond between two like atoms of a non-metal or metalloid to those atoms.", "The values leave out spin–orbit coupling.", "The remaining notes are on the crystal's structure and ground state.", "Without spin–orbit coupling, a narrow gap in r²SCAN+rVV10 of a compound of Sb, Te, Hg or Tl can be too wide as well as too narrow.", "With spin–orbit coupling a gap in r²SCAN+rVV10 is usually too narrow, so it needn't be nearer the real one than the gap without."], "caution": "The crystal's structure or ground state is in some doubt; see the notes after the results.", "values": {"mean_charges_e": {"Ba": 1.41, "Te": -0.71}, "mean_basin_volumes_Å3": {"Ba": 29.2, "Te": 46.0}}, "structure": {"cell": {"a": 10.77, "b": 5.244, "c": 9.769, "beta": 118.46}, "sites": [["Ba", "4e", 0, 0.1152, 0.25], ["Te", "8f", 0.1538, 0.3862, 0.0337]], "relaxed_in": "r²SCAN+rVV10", "starting_structure": "a calculated one from the Alexandria database"}, "ground_state": {"method": "r²SCAN+rVV10", "program": "our DFT code", "energy_above_hull_meV_per_atom": 31, "magnetic_order": "none"}, "notes_on_the_results": {"notes": ["The remaining notes are on the crystal's structure and ground state.", "The crystal lies 31 meV per atom above another structure of this formula, one from the Materials Project in space group I4/mcm."]}, "run_times": {"this_property": ["Our DFT code, r²SCAN+rVV10 single point with Bader charges (6 atoms, 192 k-points): 24 s on 4 vCPUs (AMD EPYC)."]}}